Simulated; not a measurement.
{"formula": "FeCoGaGe", "space_group": "F-43m", "property": "magnetic ground state among collinear orders", "method": {"name": "r²SCAN", "program": "dft", "known_error": "On metals of V to Ni other than oxides and halides in our tests, it told rightly whether a magnet has a net moment or is an antiferromagnet in 82 of 96, made strong magnets' net moments 14% too large on average, and gave moments to 13 of 22 that have no magnetic order. Its competing phases and elements may have used any of our builds. Put on one zero, their energies agreed within 0.13 meV per atom in nine of ten, but about one magnetic run in fifty ended in another state."}, "notes": ["The moments are spins alone, and a site's is that within a sphere whose radius is about 0.4 of its atom's shortest bond.", "r²SCAN puts the magnetic metals Cr, Fe and Co too low in energy beside many of their compounds, so one that has been made can seem unstable, most of all where that element is among its competing phases.", "Plain r²SCAN's moments in the antiferromagnetic metals that we tested were about right where the measured ones are large, but 1 to 2 μB too high where those are about 2 μB or less. Plain r²SCAN also gives moments, small or large, to many metals that have no magnetic order."], "caution": "Some of these results are doubtful; see the notes after them.", "values": {"magnetic_order": "antiferromagnetic", "kind_of_order_is_decided_in_this_method": true, "net_moment_μB_per_formula_unit": 0.0, "site_moments_μB": {"Fe": [1.73, -1.73], "Co": [0.48, -0.48]}, "list_of_orders": [{"order": "the ground state's order (spins opposed in 2/3 of the Co–Fe pairs at 2.86 Å and 2/3 of the Fe–Fe pairs at 4.04 Å)", "energy_meV_per_magnetic_atom": -165}, {"order": "spins opposed in 2/3 of the Fe–Fe pairs at 4.04 Å (no moment on Co)", "energy_meV_per_magnetic_atom": -150}, {"order": "spins opposed in half of the Co–Fe pairs at 2.86 Å and half of the Fe–Fe pairs at 4.04 Å", "energy_meV_per_magnetic_atom": -52}, {"order": "parallel spins (0.9 μB on Fe and 0.2 μB on Co)", "energy_meV_per_magnetic_atom": 0}]}, "structure": {"cell": {"a": 5.757}, "sites": [["Fe", "4a", 0, 0, 0], ["Co", "4b", 0.5, 0.5, 0.5], ["Ga", "4c", 0.25, 0.25, 0.25], ["Ge", "4d", 0.75, 0.75, 0.75]], "relaxed_in": "r²SCAN", "starting_structure": "a calculated one from the Alexandria database"}, "ground_state": {"method": "r²SCAN", "program": "dft", "energy_above_hull_meV_per_atom": 213}, "notes_on_the_results": {"notes": ["By their coarse meshes of k-points, the list's energies can be several meV off.", "Spins are opposed in 2/3 of the Fe–Fe pairs at 4.07 Å and in none at 5.76 Å. The spins form alternating (100) layers, 2.9 Å apart.", "This is the lowest state found from nine collinear starts. The list's distances and energies, per Fe, are from rougher runs with fewer k-points, on the structure relaxed from parallel spins. With the two compared states relaxed and with the full k-points, this state lies 186 meV per Fe below the state whose large Fe spins are parallel. The list leaves out the state without moments, which lies at +25.", "In its magnetic order, a distortion strains the crystal by up to 1.7%, which is averaged out in the structure that is given."]}}